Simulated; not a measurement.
{"formula": "Ti2V4Si3C3", "space_group": "C2/c", "property": "Bader charges", "method": {"name": "r²SCAN, with Bader's analysis of the density", "program": "our DFT code", "known_error": "In our tests on over 100 crystals, our DFT code's and VASP's mean charges of an element differed by 0.01 e in the median, and by about 0.3 e at most, in perchlorates, where our DFT code's match a calculation with all the electrons."}, "notes": ["A Bader charge is not an oxidation state: in a salt it's usually smaller, and in an alloy it also counts how the atoms share the space.", "Our own script averages the atoms' charges, and gives any maximum of the density on a bond between two like atoms of a non-metal or metalloid to those atoms.", "Electrons between the atoms, as in an electride, count as an atom's unless the density has a maximum there."], "structure": {"cell": {"a": 8.852, "b": 5.118, "c": 12.696, "beta": 103.56}, "sites": [["Ti", "8f", 0.0485, 0.0824, 0.8988], ["V", "8f", 0.1129, 0.4144, 0.0883], ["V", "8f", 0.2216, 0.4176, 0.4116], ["Si", "4e", 0, 0.5395, 0.25], ["Si", "8f", 0.188, 0.1041, 0.2502], ["C", "4c", 0.25, 0.25, 0], ["C", "8f", 0.0838, 0.2514, 0.5]], "relaxed_in": "r²SCAN", "starting_structure": "a calculated one from the Open Quantum Materials Database"}, "values": {"mean_charges_e": {"Ti": 1.53, "V": 1.24, "Si": -0.89, "C": -1.79}, "mean_basin_volumes_Å3": {"Ti": 8.9, "V": 8.9, "Si": 17.8, "C": 11.0}}, "ground_state": {"method": "r²SCAN", "program": "our DFT code", "energy_above_hull_meV_per_atom": 56, "magnetic_order": "none"}, "run_times": {"this_property": ["Our DFT code, r²SCAN single point with Bader charges (24 atoms, 300 k-points): 27 s on 16 vCPUs (Intel Xeon)."]}}